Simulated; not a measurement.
{"formula": "Ta3Ga2", "space_group": "P4/mbm", "property": "vacancy", "of": {"defect": "Ga vacancy", "charge": 0}, "method": {"name": "r²SCAN supercell, relaxed in a fixed cell", "program": "dft", "known_error": "In 25 pure metals the vacancy's energy was 0.3 eV from the measured one on average and up to 1.1 eV off; no alloy or metallic compound was checked, and of magnetic compounds only two oxides, whose O vacancies were 0.3 and 0.9 eV too high."}, "notes": ["It is in a supercell of 60 atoms that repeats every 9.7 Å.", "In the compound the chemical potential of Ga is at most its element's, and wherever it is lower, the vacancy costs less by as much.", "The values leave out spin–orbit coupling."], "structure": {"cell": {"a": 6.854, "c": 3.495}, "sites": [["Ta", "2a", 0, 0, 0], ["Ta", "4h", 0.1753, 0.6753, 0.5], ["Ga", "4g", 0.3744, 0.8744, 0]], "relaxed_in": "r²SCAN", "starting_structure": "a calculated one from the Materials Project"}, "values": {"formation_energy_with_its_atom_put_in_its_element_eV": 3.22, "the_same_with_no_atom_moved_eV": 3.48, "element_as": "α-Ga (space group Cmce)", "change_of_net_moment_muB": 0.0}, "ground_state": {"method": "r²SCAN", "program": "dft", "energy_above_hull_meV_per_atom": 0, "magnetic_order": "none"}, "notes_on_the_results": {"notes": ["Relaxing moves the nearest atoms: 1 Ga by 0.17 Å inwards; 8 Ta by 0.05 Å inwards on average.", "A learned potential (PET-OMat) gave DFT its first guess, and found no other low minimum by pushing the atoms around this vacancy."]}, "run_times": {"this_property": ["The learned potential PET-OMat, relaxations of a supercell with a vacancy (59 atoms, 1 defect position): 19 s on 16 vCPUs (Intel Xeon).", "r²SCAN relaxation in a fixed cell, 2 runs (3×3×3 k-mesh, 4 steps): 44 s (59 atoms) and 49 s (60 atoms) on 16 vCPUs (AMD EPYC).", "r²SCAN single point, 4 runs (59 atoms): from 35 s (3×3×3 k-mesh) to 1.9 min (150 k-points) on 16 vCPUs (AMD EPYC), summing to 4.8 min.", "r²SCAN single point, 2 runs (10 atoms): 13 s (162 k-points) and 30 s (900 k-points) on 4 vCPUs (AMD EPYC).", "Together these used 1.8 vCPU-hours.", "Its runs, timed or not, include those on the perfect crystal, but not any shared ones behind its element's energy."]}}